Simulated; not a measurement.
{"reaction": "BiCl2 → BiCl + Cl", "what": "Loss of Cl from bismuth dichloride as a radical, in the gas", "about": "Each species is calculated as one uncharged molecule in vacuum, in its lowest form found, whatever its form in a real solid, liquid or vapour. Molecules are chosen to fill series, and some have never been made.", "series": ["Loss of Cl from MCl2 as a radical, in the gas", "Loss of X from BiX2 as a radical, in the gas", "Loss of Cl from BiClₙ as a radical, in the gas"], "method": {"program": "The DFT code, in Gaussian basis sets, with all electrons and scalar relativity (X2C).", "structures": "Shapes, conformers and spins were searched with the learned potential OrbMol-v2. The lowest few of each spin were then relaxed in PBE0-D3(BJ), which also gave the harmonic vibrations. That used x2c-TZVPPall on C and H, and the energies' basis on other atoms.", "energies": "Single points on those structures, each with a search for lower electronic states, in x2c-TZVPPall (quadruple zeta from K on) with added diffuse functions, and with no counterpoise correction. Open shells are unrestricted, and so is a singlet where that lowers it. Each species has the spin that is lowest in ωB97M-V, which is the main method. ωB97M(2) is a double hybrid.", "CCSD(T)": "On restricted Hartree–Fock orbitals, in x2c-TZVPPall, plus MP2's change on going to x2c-QZVPPall with added diffuse functions. Hf to Hg instead have cc-pwCVTZ-PP and cc-pwCVQZ-PP, with core potentials. The valence is correlated, with any shells just under it, and the rest is frozen. It isn't extrapolated to a complete basis.", "thermal_terms": "An ideal gas at 1 bar, of rigid rotors with PBE0-D3(BJ)'s unscaled harmonic vibrations. The entropy of modes under about 100 cm⁻¹ is damped by Grimme's formula. Only one conformer counts, so entropies and free energies of floppy molecules are rough. All the methods share these terms, and the spin–orbit shift.", "charges_and_bond_orders": "Intrinsic charges and spin populations come from the DFT code's own form of intrinsic atomic orbitals, and bond orders are Wiberg–Mayer indices in similar orbitals.", "spin_orbit_coupling": "Its shift is that of self-consistent two-component PBE0, in a triple-zeta basis with spin–orbit core potentials on heavy atoms. A light degenerate radical has its first-order lowering instead, and a free F, Cl or Br atom has its hydride's shift plus that lowering (an atom's from the DFT code's built-in PBE atom)."}, "check_against_measurements": "This reaction counts as unchecked, as the check had too few cases like it. On 36 measured main-group bond enthalpies (nearly all to H, halogens or alkyls, and none of them to Ga or In), ωB97M-V is off by a mean of 10 kJ/mol (3.1%), and passes the marks that were set beforehand.", "check_of_the_search": "Of 139 random reactions that were searched again, with 2.5 times the effort and other random starts, 0 of 263 species and 2 of 32 saddles came out over 4 kJ/mol lower. The largest fall in a barrier was 41 kJ/mol (13%). The reaction enthalpies moved by a mean of 0.1 kJ/mol (0.04%). That leaves out 1 whose repeat hadn't ended.", "doubts": ["BiCl has a degenerate ground state, whose spin–orbit lowering (about 32 kJ/mol to first order) is treated only roughly, and may be missed in part or wholly. Every method shares that error."], "products_less_reactants": {"enthalpy_at_298_K_kJ_per_mol": {"ωB97M-V": 259.9, "PBE0-D3(BJ)": 263.2, "r²SCAN-D4": 265.6, "ωB97M(2)": 256.5, "CCSD(T)": 248.2}, "agreement": "The 5 values agree on its sign. They span 17 kJ/mol, or 7% of ωB97M-V's.", "its_parts_kJ_per_mol": {"ωB97M-V electronic energy": 312.9, "spin–orbit shift": -52.5, "PBE0-D3(BJ) zero-point energy": -2.7, "heating to 298 K": 2.1}, "PBE0-D3(BJ)_entropy_at_298_K_J_per_mol_K": 101, "ωB97M-V_Gibbs_energy_at_1_bar_kJ_per_mol": {"298 K": 230, "500 K": 209, "700 K": 187}, "D3(BJ)_dispersion's_part_of_PBE0's_value_kJ_per_mol": 5.0}, "the_broken_bond_in_PBE0-D3(BJ)": {"ligand": "Cl", "distances_Å": {"Bi–Cl": 2.427}, "bond_order": 0.91, "relaxed_force_constant_N_per_m": 201, "ligand's_intrinsic_charge_e": -0.38, "ligand's_Bader_charge_e": -0.53, "electronic_energy_to_part_the_unrelaxed_fragments_kJ_per_mol": 315, "their_relaxation_afterwards_kJ_per_mol": {"the rest": 0, "the ligand": 0}}, "ceilings_on_the_rate": {"method": "A rough ceiling, as no path was searched: the equilibrium constant, times the rate at which the two products would rejoin if every collision of hard spheres 5 Å across did so, and at most kT/h. A barrier to rejoining, a change of spin or the need to line up makes the real rate lower, perhaps by powers of ten. It's the forward rate alone, in the high-pressure limit, so a small molecule at a reactor's pressure can be far slower, and a surface far faster. The rates aren't checked against measurements, and an error of 10 kJ/mol changes one 8-fold at 300 °C. The methods share their entropies, whose error can be tenfold too, and isn't in the spread.", "200 °C": {"log10_of_the_rate_per_s": {"ωB97M-V": -13.5, "PBE0-D3(BJ)": -13.9, "r²SCAN-D4": -14.1, "ωB97M(2)": -13.1, "CCSD(T)": -12.2}, "spread_across_methods_in_powers_of_ten": 1.9, "in_ωB97M-V": {"set_by": "the products' parting", "ΔH_kJ_per_mol": 260, "log10_of_the_prefactor_of_exp(−ΔH/RT)_per_s": 15.2}}, "300 °C": {"log10_of_the_rate_per_s": {"ωB97M-V": -8.5, "PBE0-D3(BJ)": -8.8, "r²SCAN-D4": -9.0, "ωB97M(2)": -8.2, "CCSD(T)": -7.4}, "spread_across_methods_in_powers_of_ten": 1.6, "in_ωB97M-V": {"set_by": "the products' parting", "ΔH_kJ_per_mol": 261, "log10_of_the_prefactor_of_exp(−ΔH/RT)_per_s": 15.2}}, "400 °C": {"log10_of_the_rate_per_s": {"ωB97M-V": -5.0, "PBE0-D3(BJ)": -5.3, "r²SCAN-D4": -5.4, "ωB97M(2)": -4.7, "CCSD(T)": -4.1}, "spread_across_methods_in_powers_of_ten": 1.4, "in_ωB97M-V": {"set_by": "the products' parting", "ΔH_kJ_per_mol": 261, "log10_of_the_prefactor_of_exp(−ΔH/RT)_per_s": 15.2}}}, "species": [{"species": "BiCl2", "name": "bismuth dichloride", "formula": "BiCl2", "spin": "doublet", "⟨S²⟩_in_ωB97M-V": 0.753, "starts_relaxed": {"by the learned potential": 8, "by DFT, until clearly higher": 3}, "in_PBE0-D3(BJ)": {"bonds_to_the_centre": [{"ligand": "Cl", "count": 2, "distances_Å": {"Bi–Cl": 2.427}, "bond_order": 0.91, "relaxed_force_constant_N_per_m": 201, "ligand's_intrinsic_charge_e": -0.38}], "angles_degrees": {"Cl–Bi–Cl": [99]}, "centre's_charge_e": {"intrinsic": 0.76, "Bader": 1.06}, "centre's_intrinsic_spin_population": 0.92, "dipole_moment_D": 3.56, "highest_filled_level_eV": -6.25, "orbital_gap_eV": 2.89, "zero_point_energy_kJ_per_mol": 4.7, "entropy_at_298_K_J_per_mol_K": 319, "strongest_harmonic_infrared_bands_[cm⁻¹,km/mol]": [[106, 2], [327, 71], [347, 27]], "atoms_Å": "Bi 0.000 0.000 0.000; Cl 1.203 -1.969 0.754; Cl -2.207 -0.580 0.827"}}, {"species": "BiCl", "name": "bismuth monochloride", "formula": "BiCl", "spin": "triplet", "⟨S²⟩_in_ωB97M-V": 2.005, "spins_tried": ["singlet", "triplet"], "starts_relaxed": {"by the learned potential": 18, "by DFT, until clearly higher": 2}, "in_PBE0-D3(BJ)": {"bonds_to_the_centre": [{"ligand": "Cl", "count": 1, "distances_Å": {"Bi–Cl": 2.432}, "bond_order": 0.98, "relaxed_force_constant_N_per_m": 202, "ligand's_intrinsic_charge_e": -0.37}], "centre's_charge_e": {"intrinsic": 0.37, "Bader": 0.54}, "centre's_intrinsic_spin_population": 1.92, "dipole_moment_D": 2.89, "highest_filled_level_eV": -6.22, "orbital_gap_eV": 3.29, "zero_point_energy_kJ_per_mol": 2.0, "entropy_at_298_K_J_per_mol_K": 255, "strongest_harmonic_infrared_bands_[cm⁻¹,km/mol]": [[336, 44]], "atoms_Å": "Bi 0.000 0.000 0.000; Cl -2.269 -0.644 0.594"}}, {"species": "Cl", "name": "chlorine atom", "formula": "Cl", "smiles": "[Cl]", "spin": "doublet", "⟨S²⟩_in_ωB97M-V": 0.752}], "run_times": ["search over shapes, conformers and spins, with the learned potential OrbMol-v2, 2 runs (2 to 3 atoms): 8 to 9 s each on 4 vCPUs (AMD EPYC).", "PBE0-D3(BJ) relaxations and vibrations, in the DFT code, 3 runs (1 to 3 atoms): 5 to 240 s each on 4 vCPUs (AMD EPYC, Intel Xeon).", "single points in four functionals, with PBE0's charges and bond orders, in the DFT code, 3 runs (1 to 3 atoms): 7 to 51 s each on 4 vCPUs (AMD EPYC, Intel Xeon).", "PBE0 single points without and with spin–orbit coupling, in the DFT code, 3 runs (2 to 3 atoms): 3 to 20 s each on 4 vCPUs (AMD EPYC).", "CCSD(T) in a triple-zeta basis, and MP2 in a quadruple-zeta one, in the DFT code, 2 runs (2 to 3 atoms): 16 to 29 s each on 8 vCPUs (AMD EPYC).", "CCSD(T) in a triple-zeta basis, and MP2 in a quadruple-zeta one, in the DFT code (1 atoms): 4 s on 4 vCPUs (AMD EPYC).", "PBE0-D3(BJ) single points of the two unrelaxed fragments, in the DFT code (2 atoms): 10 s on 4 vCPUs (AMD EPYC)."]}